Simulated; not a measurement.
{"formula": "Ti0.75Zr0.25", "space_group": "P6_3/mmc", "property": "random alloy", "of": {"alloy": "Ti1-xZrx", "x": 0.25}, "method": {"name": "r²SCAN on a special quasirandom cell of 60 atoms, at 0 K and without the entropy of mixing", "program": "The DFT code, and icet 4.0 for the arrangement", "known_error": "In our tests on six alloys of two metals, the mixing energy missed the measured or fitted one by 17 meV per atom on average, and by 48 in Cu–Au."}, "notes": ["Neither end member was found to have moments, and the cell was calculated without spin.", "The distances are means over each shared site's 12 nearest atoms.", "The formation energy is relative to ω-Ti (lower in r²SCAN than its usual form) and ω-Zr (lower in r²SCAN than its usual form)."], "values": {"mixing_energy_meV_per_atom": 41.8, "interaction_parameter_eV_per_shared_site": 0.223, "formation_energy_eV_per_atom": 0.057, "density_g_per_cm3": 5.17, "volume_Å3_per_atom": 18.84, "volume_above_vegards_law_percent": 0.6, "mean_nearest_neighbour_distances_Å": {"Ti–Ti": 2.96, "Ti–Zr": 3.02, "Zr–Zr": 3.11}}, "structure": {"cell": {"a": 3.031, "c": 4.74}, "sites": [[{"Ti": 0.75, "Zr": 0.25}, "2c", "1/3", "2/3", 0.25]], "relaxed_in": "r²SCAN", "starting_structure": "one between the relaxed Ti and Zr, both begun in the structure of Ti, which is a measured one from the Crystallography Open Database"}, "ground_state": {"method": "r²SCAN", "program": "dft", "energy_above_hull_meV_per_atom": 57}, "notes_on_the_results": {"notes": ["Among measured and predicted phases the hull is of Ti in its lowest form and Zr in its lowest form, and lies 15 meV per atom below the end members in this structure, from which the mixing energy is taken.", "The mixing energy takes the end members on the cell's own k-points, and would be 41.9 meV per atom with them on their usual meshes. In our tests on small cells of metals, the k-points left errors of up to 4 meV per atom in the mixing energy.", "The structure is the supercell's average, in Ti's symmetry, and the atoms lie up to 0.29 Å from its sites. A learned potential took the relaxation's first steps, and DFT finished it.", "Another structure of this formula, one from the Materials Project in space group P6_3/mmc, lies 13 meV per atom below the crystal. That structure has a formation energy of 0.045 eV per atom and 18.9 Å³ per atom, and is listed with 8 atoms in its primitive cell. On its own mesh of k-points, that structure's gap is zero in r²SCAN."]}, "run_times": {"this_property": ["r²SCAN single point, 8 runs (2 atoms): from 1 s (1,764 k-points, light settings) to 36 s (3,000 k-points) on 4 vCPUs, summing to 92 s.", "r²SCAN single point (60 atoms, 100 k-points): 9.8 min on 16 vCPUs (AMD EPYC).", "r²SCAN relaxation, 4 runs (2 atoms): from 9 s (3,179 k-points, 5 steps) to 41 s (5,200 k-points, 5 steps) on 4 vCPUs, summing to 1.7 min.", "r²SCAN relaxation (60 atoms, 48 k-points, 6 steps): 54 min on 16 vCPUs (AMD EPYC).", "r²SCAN single point with band energies, 2 runs (2 atoms): 3 s (1,521 k-points, bands at 424 k-points) and 10 s (1,152 k-points, bands at 326 k-points) on 4 vCPUs (AMD EPYC).", "The learned potential PET-MAD, first guess at the structure, which DFT may not use (2 atoms): 12 s on 4 vCPUs (AMD EPYC).", "The learned potential PET-MAD, relaxations of the shaken end members, with the choice of their supercell (60 atoms): 34 s on 4 vCPUs (AMD EPYC).", "icet and the learned potential PET-MAD, search for a special quasirandom structure, and its relaxation to start DFT from (60 atoms): 46 s on 4 vCPUs (AMD EPYC).", "Together these used 17 vCPU-hours.", "Its runs, timed or not, include those on its pure end members."]}}